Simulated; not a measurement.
{"formula": "CaMg2Au2Ga2", "space_group": "R-3m", "property": "Mössbauer parameters", "of": {"nucleus": "197Au"}, "method": {"name": "r²SCAN", "program": "dft", "known_error": "Those of linear gold(I) were 11 to 38% too small, and those of square-planar gold(III) up to 1.9 mm/s off, most of all where the measured one is near zero."}, "notes": ["Spin–orbit coupling is left out, which can move the gradients at and beside Au. In our tests it moved some heavy elements' by next to nothing, and Bi's in Bi₂Se₃ by over half.", "The line was fitted to shifts from −1.47 to +2.45 mm/s, so one outside that range may be further off."], "structure": {"cell": {"a": 4.457, "c": 25.087}, "sites": [["Ca", "3a", 0, 0, 0], ["Mg", "6c", 0, 0, 0.1334], ["Au", "6c", 0, 0, 0.2457], ["Ga", "6c", 0, 0, 0.4108]], "relaxed_in": "r²SCAN", "starting_structure": "a calculated one from the Alexandria database"}, "values": {"sites": {"Au": {"isomer_shift_mm_per_s": null, "quadrupole_splitting_mm_per_s": 1.93, "Vzz_1e21_V_per_m2": 18.2, "asymmetry": 0, "Vzz_axis": "along c (towards a neighbouring Mg)"}}}, "ground_state": {"method": "r²SCAN", "program": "dft", "energy_above_hull_meV_per_atom": 33, "magnetic_order": "none"}, "notes_on_the_results": {"notes": ["The parameters are for atoms at rest. Velocities are for the γ ray of 77.3 keV. The splitting has the sign of eQVzz, for the ground level's tabulated quadrupole moment Q of +547 mb (Stone, IAEA, INDC(NDS)-0833, 2021).", "At Au the isomer shift comes out as +4.58 mm/s.", "By Löwdin's projections in the DFT code, Au's d orbitals hold 9.65 electrons, and dxy + dx²−y² − (dxz + dyz)/2 − dz² is −0.05, with z along the axis of Vzz. These counts move charge from anions to cations, so they compare only between sites with like neighbours, and to about 0.03 electron. A positive imbalance makes Vzz more positive, but uneven p orbitals, which aren't counted, often outweigh it.", "The isomer shift is against a source in Pt, from the density at the nucleus by a straight line that is fitted to the measured shifts of 12 sites. It misses those by nearly a fifth of their range, so the shift isn't given as a value."]}, "run_times": {"this_property": ["r²SCAN single point with electric field gradients (7 atoms, 2,916 k-points): 70 s on 4 vCPUs (Intel Xeon).", "r²SCAN single point with electric field gradients on a coarser k-mesh as a check (7 atoms, 1,372 k-points): 46 s on 4 vCPUs (Intel Xeon).", "r²SCAN single point (7 atoms, 722 k-points): 18 s on 4 vCPUs (AMD EPYC).", "Together these used 8.9 vCPU-minutes."]}}